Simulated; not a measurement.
{"formula": "BiMnO3", "space_group": "C2/c", "property": "relaxed structure and ground state", "method": {"name": "LAK", "program": "VASP 6.6.1", "in_general": "The crystal is relaxed with density functional theory in VASP, a plane-wave PAW code, using LAK, a meta-GGA functional, with spin. DFT starts from a learned potential's guess (PET-MAD or PET-OMat) where that lies near the starting structure, and from the starting structure too where the guess goes far. A few collinear magnetic orders are tried wherever a moment survives, and the relaxation keeps the starting symmetry unless such an order lowers it. All this is at 0 K, for perfectly ordered crystals, without zero-point energy, spin–orbit coupling, a Hubbard U or long-range dispersion forces. VASP gives the energies, forces and stresses, and our own optimiser moves the atoms and the cell, with the stress corrected for the finite cutoff.", "caveats": ["Spin–orbit coupling, which is left out, may narrow or close this gap. In our tests on 266 insulators with bismuth, pooled over methods from PBE and r²SCAN to hybrids and G₀W₀, it took 0.45 eV off the gap in the median, and up to 1.7."]}, "structure": {"cell": {"a": 9.688, "b": 5.701, "c": 9.99, "beta": 110.7}, "sites": [["Bi", "8f", 0.137, 0.2118, 0.6286], ["Mn", "4c", 0.25, 0.25, 0], ["Mn", "4e", 0, 0.2167, 0.25], ["O", "8f", 0.0996, 0.1745, 0.0821], ["O", "8f", 0.1453, 0.4346, 0.3648], ["O", "8f", 0.1459, 0.0442, 0.837]], "relaxed_in": "LAK", "starting_structure": "a calculated one from the Materials Project", "before_relaxation": {"space_group": "C2/c", "cell": {"a": 9.709, "b": 5.7, "c": 10, "beta": 110.85}, "sites": [["Bi", "8f", 0.137, 0.2177, 0.6236], ["Mn", "4c", 0.25, 0.25, 0], ["Mn", "4e", 0, 0.213, 0.25], ["O", "8f", 0.096, 0.1747, 0.079], ["O", "8f", 0.1464, 0.4334, 0.3716], ["O", "8f", 0.1494, 0.0433, 0.8344]]}}, "values": {"volume_Å3_per_atom": 12.9, "density_g_per_cm3": 8.03, "formation_energy_eV_per_atom": -1.7, "band_gap_eV": 0.25, "least_direct_gap_eV": 0.29, "magnetic_order": "ferromagnetic", "net_spin_moment_μB_per_formula_unit": 4.0, "largest_atomic_spin_moment_μB": 3.41}, "notes_on_the_results": {"notes": ["Relaxed BiMnO₃: space group C2/c, 20 atoms in the primitive cell, 12.90 Å³ per atom, 8.03 g/cm³", "Neighbours: Bi has 9 O at 2.25 to 3.17 Å [1 more O at 3.29 Å]. Mn1 has 6 O (2 at 1.96, 2 at 1.97 and 2 at 2.26 Å) [MnO₆ octahedron, uneven bonds, angles 80 to 100°]. Mn2 has 6 O (2 at 1.92, 2 at 2.02 and 2 at 2.22 Å) [MnO₆ octahedron, uneven bonds, angles 80 to 100°]. O1 has 2 Mn at 1.96 and 2.22 Å and 2 Bi at 2.25 and 2.51 Å. O2 has 2 Mn at 1.92 and 2.26 Å and 2 Bi at 2.25 and 2.95 Å. O3 has 2 Mn at 1.97 and 2.02 Å (150° apart) and 3 Bi (1 at 2.27, 1 at 2.76 and 1 at 3.03 Å). The shortest Bi–Mn distance is 3.22 Å, Bi–Bi 3.83 Å and Mn–Mn 3.86 Å.", "Formation energy: −1.700 eV per atom, from rhombohedral Bi (space group R-3m), antiferromagnetic δ-Mn (space group Im-3m, not its usual form) and O₂ molecules.", "Magnetism: ferromagnetic, with a net moment of 4.00 μB per formula unit (μ₀M = 0.723 T). The pairs that O bridges at over 140° are Mn–O–Mn at 3.86 to 4.13 Å (150 to 162°). The moments within atomic spheres, whose radii are about 0.4 of each atom's shortest bond and so grow with it, are Mn1 3.41, Mn2 3.36, O1 0.03, O2 0.04 μB.", "This is the lowest state found from 11 collinear starts. On the structure relaxed from parallel spins, rougher runs with fewer k-points give the states these energies in meV per Mn, by the share of pairs that are opposed: parallel, 0; 1/4 of Mn1–Mn2 at 3.86 Å, none at 4.05 Å, 1/4 at 4.13 Å and 1/4 of Mn2–Mn2 at 5.57 Å, +15.5; half of Mn1–Mn2 at 3.86 Å, none at 4.05 Å, half at 4.13 Å and half of Mn2–Mn2 at 5.57 Å, +25; all of Mn1–Mn2 at 3.86 Å, all at 4.05 Å, all at 4.13 Å and none of Mn2–Mn2 at 5.57 Å, +93. With each relaxed and with the full k-points, the best other state of short period lies 23 meV per Mn higher. An order that turns over less often, as with two layers up and two down, or unevenly, as with one spin in four, lies closer to parallel spins, at +11.0 meV per Mn with the full k-points, but isn't counted as the best other state. The list leaves out further states, from +34 up.", "Band gap (LAK): 0.25 eV, indirect, from a point near k = (0, 0.34, 0) to a point near k = (0, 0.65, 0). Both edges belong to the majority spin. The least direct gap within one spin is 0.29 eV, at a point near k = (0, 0.35, 0). Spin–orbit coupling, which is left out, may narrow or close this gap. In our tests on 266 insulators with bismuth, pooled over methods from PBE and r²SCAN to hybrids and G₀W₀, it took 0.45 eV off the gap in the median, and up to 1.7. Here k is in the reciprocal axes of the conventional cell."]}, "run_times": {"this_calculation": ["VASP, LAK single point, 3 runs (20 atoms, spin-polarised, light settings): from 11 min (24 k-points) to 14 min (32 k-points) on 4 vCPUs, summing to 37 min.", "VASP, LAK single point, 12 runs (spin-polarised): from 6.8 min (20 atoms, 32 k-points, light settings) to 67 min (80 atoms, 8 k-points, light settings) on 16 vCPUs, summing to 4.2 h.", "VASP, LAK single point, 2 runs (spin-polarised): 64 min (40 atoms, 64 k-points) and 3.5 h (80 atoms, 32 k-points) on 32 vCPUs (AMD EPYC).", "The learned potential PET-OMat, finite-difference Hessian to precondition DFT's relaxation, 5 runs: from 10 s (20 atoms) to 38 s (80 atoms) on 4 vCPUs, summing to 1.8 min.", "VASP, LAK relaxation (20 atoms, 48 k-points, spin-polarised, 5 steps): 35 min on 16 vCPUs (AMD EPYC).", "VASP, LAK relaxation, 4 runs (spin-polarised): from 62 min (40 atoms, 24 k-points, 6 steps) to 3.4 h (80 atoms, 12 k-points, 5 steps) on 32 vCPUs, summing to 7.4 h.", "VASP, LAK single point with band energies (20 atoms, 128 k-points, bands at 235 k-points, spin-polarised): 55 min on 32 vCPUs (AMD EPYC).", "Together these used 493 vCPU-hours."]}}